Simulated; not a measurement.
{"formula": "NbC", "space_group": "Fm-3m", "property": "thermal expansion", "method": {"name": "the quasi-harmonic approximation to first order (Grüneisen's relation), by finite displacements in r²SCAN", "program": "The DFT code for the forces and stresses, with our own scripts for the phonons and their sums", "known_error": "In our test of r²SCAN on 24 metals, mostly elements, the mean coefficient near 300 K was typically 10% from the measured one, and nine in ten were within 27%."}, "notes": ["The phonons are frozen waves at 12 special wavevectors, in supercells of up to 12 atoms, with the crystal pulled and pushed by up to 0.8%.", "The modes and the stiffness are kept as at 0 K, so above 300 K a real crystal's coefficient usually rises further than these do.", "The full quasi-harmonic approximation, which lets the crystal soften as it swells and here, as a simplification, takes each frequency as a straight line in the strain, is no surer than the first order.", "The listed modes are at the volume of 0 K, and their Grüneisen parameters are for pressure from all sides. A single mode's is less sure than a group's, above all at a low frequency.", "Left out are defects, melting and other changes of phase, and any anharmonicity beyond the modes' shift with strain.", "A mean coefficient is over the directions, and at one temperature unless a range is named. The bulk moduli are Reuss's bound. Those at 0 and 300 K are the static lattice's at those temperatures' volumes, so they have only the softening that comes from swelling. The modes are grouped by frequency, and their Grüneisen parameters are weighted by heat capacity. Those, the thermal pressures and any compliances are at the volume of 0 K with zero-point motion, and the mean coefficient is the thermal pressure over three times the modulus there.", "Wavevectors q are in the reciprocal axes of the conventional cell."], "values": {"mean_linear_expansion_at_300_K_1e-6_per_K": 6.7, "mean_linear_expansion_by_temperature_1e-6_per_K": {"100 K": 3.4, "200 K": 5.5, "300 K": 6.7, "400 K": 7.4, "500 K": 7.7, "700 K": 8.1, "1000 K": 8.4, "1300 K": 8.5}, "mean_linear_expansion_from_300_to_1000_K_1e-6_per_K": 7.9, "fully_quasi_harmonic_expansion_at_300_K_1e-6_per_K": 7.0, "mean_gruneisen_parameter_at_300_K": 2.21, "mean_frequency_by_half_of_the_modes_cm-1": {"lower": 173, "upper": 568}, "gruneisen_parameter_by_half_of_the_modes": {"lower": 2.6, "upper": 1.7}, "part_of_mean_expansion_by_half_of_the_modes_1e-6_per_K": {"lower": 4.8, "upper": 1.9}, "thermal_pressure_at_300_K_MPa_per_K": 6.2, "zero_point_swelling_percent_of_volume": 0.58, "volume_at_300_K_Å3_per_atom": 11.36, "density_at_300_K_g_per_cm3": 7.67, "static_bulk_modulus_GPa": 311, "bulk_modulus_at_0_K_GPa": 305, "bulk_modulus_at_300_K_GPa": 301, "heat_capacity_at_constant_pressure_at_300_K_J_per_K_mol_atoms": 19.2, "specific_heat_at_300_K_J_per_g_K": 0.366, "electrons_part_of_heat_capacity_J_per_K_mol_atoms": 0.3, "calculated_wavevectors": [{"at": "q = (1/6, 1/6, 1/6)", "percent_of_zone": 3.7, "modes_as_cm-1_and_gruneisen_parameter": [[106, 2.0], [106, 2.0], [166, 1.4], [535, 1.93], [535, 1.93], [569, 1.75]]}, {"at": "L", "percent_of_zone": 1.9, "modes_as_cm-1_and_gruneisen_parameter": [[84, 8.6], [84, 8.6], [141, 4.3], [579, 1.59], [579, 1.59], [647, 1.34]]}, {"at": "q = (1/3, 0, 0)", "percent_of_zone": 3.7, "modes_as_cm-1_and_gruneisen_parameter": [[114, 0.6], [114, 0.6], [169, 2.5], [513, 2.09], [513, 2.09], [597, 1.56]]}, {"at": "q = (1/2, 1/6, 1/6)", "percent_of_zone": 11.1, "modes_as_cm-1_and_gruneisen_parameter": [[150, 2.9], [164, 1.5], [210, 1.74], [533, 1.87], [545, 1.81], [608, 1.46]]}, {"at": "q = (2/3, 1/3, 1/3)", "percent_of_zone": 14.8, "modes_as_cm-1_and_gruneisen_parameter": [[133, 3.7], [137, 3.7], [195, 2.31], [569, 1.62], [571, 1.62], [613, 1.4]]}, {"at": "q = (1/2, 1/2, 1/6)", "percent_of_zone": 11.1, "modes_as_cm-1_and_gruneisen_parameter": [[117, 5.1], [144, 3.6], [209, 1.74], [541, 1.78], [573, 1.58], [627, 1.4]]}, {"at": "q = (1/3, 1/3, 0)", "percent_of_zone": 7.4, "modes_as_cm-1_and_gruneisen_parameter": [[129, 3.5], [155, 0.7], [213, 1.94], [516, 2.04], [570, 1.68], [612, 1.5]]}, {"at": "q = (5/6, 1/6, 1/6)", "percent_of_zone": 11.1, "modes_as_cm-1_and_gruneisen_parameter": [[191, 1.9], [204, 1.98], [225, 1.95], [549, 1.69], [564, 1.66], [579, 1.51]]}, {"at": "X", "percent_of_zone": 1.9, "modes_as_cm-1_and_gruneisen_parameter": [[203, 1.48], [203, 1.48], [235, 2.29], [533, 1.8], [533, 1.8], [577, 1.5]]}, {"at": "q = (2/3, 1/3, 0)", "percent_of_zone": 14.8, "modes_as_cm-1_and_gruneisen_parameter": [[139, 3.8], [178, 2.44], [204, 1.22], [522, 1.9], [572, 1.61], [597, 1.48]]}, {"at": "q = (5/6, 1/2, 1/6)", "percent_of_zone": 11.1, "modes_as_cm-1_and_gruneisen_parameter": [[139, 4.1], [205, 2.08], [225, 1.81], [555, 1.64], [556, 1.66], [596, 1.45]]}, {"at": "q = (1, 1/3, 0)", "percent_of_zone": 7.4, "modes_as_cm-1_and_gruneisen_parameter": [[190, 2.42], [218, 1.62], [229, 2.01], [532, 1.78], [557, 1.62], [591, 1.52]]}]}, "measured": ["The measured bulk modulus is 300 GPa, at room temperature (quoted by Lu et al., Acta Materialia, 2007).", "The measured mean linear thermal expansion is 7.21 × 10⁻⁶/K, as a mean over that range, from 296 to 1,273 K, by optical dilatometry, on a dense, pure sample (Brizes, thesis, 1970).", "Measured: bulk modulus 296 GPa.", "Measured: bulk modulus 320 GPa (298 K, isothermal).", "Measured: density 7.85 g/cm³ (NaCl type, X-ray density).", "Measured: density 7.82 g/cm³ (cubic, 298 K).", "Measured: density 7.78 g/cm³ (298 K).", "Measured: heat capacity 36.8 J/(mol K) (298 K).", "Measured: heat capacity 36.74 J/(mol K) (296.11 K).", "Measured: heat capacity 36.23 J/(mol K) (single crystal, 298 K).", "Measured: linear thermal expansion coefficient 6.65 10⁻⁶/K (293 to 1373 K).", "Measured: linear thermal expansion coefficient 6.84 10⁻⁶/K (face-centred cubic).", "Measured: linear thermal expansion coefficient 7.02 10⁻⁶/K.", "Measured: volume 11.16 Å³/atom (diffraction)."], "structure": {"cell": {"a": 4.482}, "sites": [["Nb", "4a", 0, 0, 0], ["C", "4b", 0.5, 0.5, 0.5]], "relaxed_in": "r²SCAN", "starting_structure": "a measured one from the Crystallography Open Database"}, "ground_state": {"method": "r²SCAN", "program": "dft", "energy_above_hull_meV_per_atom": 5, "magnetic_order": "none"}, "notes_on_the_results": {"notes": ["As a check, a set that samples the zone more coarsely (5 special wavevectors, in supercells of up to 8 atoms) gives a mean coefficient of 6.4 × 10⁻⁶/K and a mean Grüneisen parameter of 2.11. Both sets were chosen by the learned potentials PET-OMAD and PET-OMat, which give 8.7 and 8.8 × 10⁻⁶/K for the mean coefficient, on structures that the potentials relaxed and DFT didn't.", "In the coarser set of wavevectors, the Grüneisen parameters of the groups of modes differ by up to 0.17, and their mean frequencies by up to 3%.", "No mode at these wavevectors has a negative Grüneisen parameter.", "In DFT the crystal has no imaginary mode at the wavevectors that were calculated for these numbers, near the volume that zero-point motion gives it. The electrons are smeared by 0.25 eV, which can hide an instability that comes from states near the Fermi level. The crystal is stable throughout the zone in the learned potentials PET-OMAD and PET-OMat, on structures that the potentials relaxed and DFT didn't. But in the learned potential PET-MAD, which relaxes the structure in place of DFT, the crystal has an imaginary mode of 59i cm⁻¹ at rest or under a slight strain. None of the distortions that DFT tried, frozen in with nothing relaxed, lowers its energy noticeably. If it has a very soft mode after all, so few wavevectors miss what that adds.", "A separate calculation of its harmonic spectrum, by frozen waves, found no imaginary mode at its own wavevectors."]}, "run_times": {"this_property": ["The learned potential PET-OMAD, relaxation, and quasi-harmonic phonons in supercells (2-atom unit cell): 26 s on 4 vCPUs (AMD EPYC).", "The learned potential PET-MAD, relaxation, and quasi-harmonic phonons in supercells (2-atom unit cell): 31 s on 4 vCPUs (AMD EPYC).", "The learned potential PET-OMat, relaxation, and quasi-harmonic phonons in supercells (2-atom unit cell): 24 s on 4 vCPUs (AMD EPYC).", "The learned potential PET-MAD, search for soft phonons and shears in small supercells, with nothing relaxed (2-atom unit cell, 11 irreducible q-points): 24 s on 4 vCPUs (AMD EPYC).", "The learned potential PET-OMat, search for soft phonons and shears in small supercells, with nothing relaxed (2-atom unit cell, 11 irreducible q-points): 15 s on 4 vCPUs (AMD EPYC).", "r²SCAN single point, 35 runs: from 5 s (2 atoms, 21×21×21 k-mesh) to 24 s (8 atoms, 352 k-points) on 4 vCPUs (AMD EPYC), summing to 7.2 min.", "r²SCAN single point, 28 runs (12 atoms): from 7 s (216 k-points) to 17 s (264 k-points) on 16 vCPUs, summing to 4.4 min.", "Together these used 1.8 vCPU-hours."]}}